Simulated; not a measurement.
{"formula": "Cs2KPBr6", "space_group": "P2_1/c", "property": "Bader charges", "method": {"name": "r²SCAN+rVV10, with Bader's analysis of the density", "program": "our DFT code", "known_error": "In our tests on over 100 crystals, our DFT code's and VASP's mean charges of an element differed by 0.01 e in the median, and by about 0.3 e at most, in perchlorates, where our DFT code's match a calculation with all the electrons."}, "notes": ["A Bader charge is not an oxidation state: in a salt it's usually smaller, and in an alloy it also counts how the atoms share the space.", "Our own script averages the atoms' charges, and gives any maximum of the density on a bond between two like atoms of a non-metal or metalloid to those atoms.", "The remaining notes are on the crystal's structure and ground state.", "The gap of a halide in r²SCAN+rVV10 is typically 25 to 35% too narrow, by our tests."], "structure": {"cell": {"a": 8.01, "b": 7.873, "c": 13.832, "beta": 125.52}, "sites": [["Cs", "4e", 0.252, 0.0189, 0.7499], ["K", "2a", 0, 0, 0], ["P", "2d", 0.5, 0, 0.5], ["Br", "4e", 0.235, -0.0069, 0.2732], ["Br", "4e", 0.2756, 0.7056, 0.0228], ["Br", "4e", 0.313, 0.2472, 0.0147]], "relaxed_in": "r²SCAN+rVV10", "starting_structure": "a calculated one from the Alexandria database"}, "values": {"mean_charges_e": {"Cs": 0.87, "K": 0.82, "P": 0.92, "Br": -0.58}, "mean_basin_volumes_Å3": {"Cs": 41.0, "K": 19.7, "P": 14.0, "Br": 39.9}}, "ground_state": {"method": "r²SCAN+rVV10", "program": "our DFT code", "energy_above_hull_meV_per_atom": 58, "magnetic_order": "none"}, "run_times": {"this_property": ["Our DFT code, r²SCAN+rVV10 single point with Bader charges (20 atoms, 60 k-points): 22 s on 16 vCPUs (Intel Xeon)."]}}